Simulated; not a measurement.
{"material": "TiC on GaAs(110)", "family": "semiconductors under one contact", "design": {"semiconductor": "GaAs", "face": "(110)", "contact": "TiC"}, "name": "TiC on GaAs(110)", "semiconductor": "GaAs", "semiconductor_face": "(110)", "contact": "TiC", "contact_structure": "rock salt", "contact_space_group": "Fm-3m", "spin": "none, so any magnetic order is left out", "terminating_element": null, "segregated_element": null, "method": "Periodic cells of alternating semiconductor and contact, each with two interfaces and its own orientation of the contact, which takes the strain. The learned potential PET-MAD chose each cell's endings and arrangement. Our DFT code then relaxed all but the semiconductor's middle in r²SCAN (PAW, 480 eV). A barrier joins r²SCAN's Fermi level to the bulk's HSE06 band edges through the electrostatic potential in that middle, with spin–orbit coupling in the valence edge. It and the interface energy are means of the cell's two interfaces. The interface energy is against the bulk semiconductor and the strained contact, whose strain energy is the learned potential's, at the chemical potentials given, which are in the middle of any range that is left free, and against the pure element for any added atoms. That with no reservoir has each cell at the potentials that favour it least, of those that the two crystals allow. A relaxation has settled once its forces are under 0.12 eV/Å and the next step promises under 0.03 eV, or once they are under 0.35 eV/Å and two steps have gained under 0.03 eV.", "check_against_measurements": {"summary": "The calculated electron barriers were compared with 84 published values, for cleanly laid metals and a few silicides on 16 semiconductors, and their difference between two semiconductors under one contact was 0.42 eV off (root mean square), or 0.38 eV without two partly finished cases. Diamond, SiC, GaN and ZnO were then set aside, as their barriers had been 0.6 to 1.2 eV off in separate checks of changing the contact, and on the other eleven it was 0.30 eV off, against 0.58 eV for predicting none, with barriers that were 0.16 eV too low on average, and nearly 0.4 eV on ZnS, ZnTe and CdTe. The difference between two contacts on one III–V crystal was worse than predicting none, and so was that between two nitrides or other such compounds on Si or Ge. On Ge, counting a later comparison, six of the seven contacts that were calculated under 0.35 eV measure 0.49 to 0.60. The ordered alloys, InAs, GaSb, AlSb, AlP, BP, BAs, BeTe, CdSe, the polar faces of CdS, compound contacts on any of these but Si and Ge, hole barriers, interface energies and the effect of changing the face are unchecked.", "properties": {"electron barrier": {"bar": "missed, with an error in a change of 0.42 eV, against a bar of 0.40 and 1.50 for predicting no change, once two partly finished cases are counted", "least_change_taken_as_resolved": "0.45 eV"}}, "failed": {"a barrier's change between two contacts on one III–V crystal": "an error in a change of 0.22 eV, against a bar of 0.40 and 0.17 for predicting no change", "a barrier's change between two nitrides or other such compounds on Si or Ge": "an error in a change of 0.36 eV, against a bar of 0.40 and 0.26 for predicting no change"}}, "notes": ["arsenic's chemical potential is against its layers as r²SCAN relaxed them, which lie much further apart than in grey arsenic", "every interface is clean and at 0 K; the search lets the outer 3 to 4 Å of each crystal mix, which for a reactive metal can take up most or all of the contact, as that may be only 11 Å thick", "the search is short and can miss the lowest arrangement, and the barriers have no image lowering or band bending", "the k-mesh is shifted to leave out the zone's centre, so states at a band's very edge aren't sampled; a negative barrier means that the Fermi level lies in the band, and its size is rough", "VASP supplied the band edges' small steps from the k-mesh to the true extrema, and the spin–orbit shift"], "electron_barrier_eV": 0.35, "hole_barrier_eV": 0.88, "hse06_band_gap_eV": 1.23, "interface_energy_J_per_m2": 0.43, "interface_energy_with_no_reservoir_J_per_m2": 1.54, "values_are": "means over the cells", "cells_without_a_result": 0, "barrier_standard_error_eV": 0.1, "barrier_standard_error_is": "from the 0.14 eV by which such a contact's cells usually scatter", "chemical_potentials_against_the_elements_eV": {"Ga": -0.45, "As": -0.45, "Ti": -1.04, "C": -1.04}, "cells": [{"contact_face": "(111)", "contact_strains_percent": [4.3, -2.2], "area_angstrom2": 90.9, "formula": "C55As63Ga60Ti66", "electron_barrier_eV": 0.4, "hole_barrier_eV": 0.83, "interface_energy_J_per_m2": 0.48, "k_mesh": [4, 2, 1], "largest_force_eV_per_angstrom": 0.084, "relaxation_settled": true, "thickest_mixed_layer_angstrom": 0.0, "contact_atoms": 121, "contact_atoms_over_3.6_angstrom_from_the_semiconductors": 78, "structure_from_the_learned_potential": {"lattice_angstrom": [[8.019, 0.0, 0.0], [0.0, 11.341, 0.0], [-1.788, -4.417, 44.997]], "species": ["Ti", "Ti", "Ti", "Ti", "Ti", "Ti", "Ti", "Ti", "Ti", "Ti", "Ti", "C", "C", "C", "C", "C", "C", "C", "C", "C", "C", "C", "Ti", "Ti", "Ti", "Ti", "Ti", "Ti", "Ti", "Ti", "Ti", "Ti", "Ti", "As", "As", "As", "As", "Ga", "Ga", "As", "Ga", "Ga", "Ga", "Ga", "Ga", "As", "Ga", "As", "As", "As", "As", "As", "As", "Ga", "Ga", "As", "Ga", "Ga", "Ga", "Ga", "Ga", "Ga", "As", "As", "As", "As", "Ga", "As", "Ga", "As", "Ga", "As", "Ga", "As", "Ga", "As", "Ga", "As", "Ga", "As", "Ga", "As", "Ga", "As", "Ga", "As", "Ga", "As", "Ga", "As", "Ga", "As", "Ga", "As", "Ga", "As", "Ga", "As", "Ga", "As", "Ga", "As", "Ga", "As", "Ga", "As", "Ga", "As", "Ga", "As", "Ga", "As", "Ga", "As", "Ga", "As", "Ga", "As", "Ga", "As", "Ga", "As", "As", "As", "As", "As", "Ga", "Ga", "Ga", "Ga", "Ga", "Ga", "As", "As", "Ga", "Ga", "As", "As", "As", "As", "As", "Ga", "As", "Ga", "Ga", "Ga", "Ga", "Ga", "As", "Ga", "Ga", "As", "As", "As", "As", "As", "Ti", "Ti", "Ti", "Ti", "Ti", "Ti", "Ti", "Ti", "Ti", "Ti", "Ti", "C", "C", "C", "C", "C", "C", "C", "C", "C", "C", "C", "Ti", "Ti", "Ti", "Ti", "Ti", "Ti", "Ti", "Ti", "Ti", "Ti", "Ti", "C", "C", "C", "C", "C", "C", "C", "C", "C", "C", "C", "Ti", "Ti", "Ti", "Ti", "Ti", "Ti", "Ti", "Ti", "Ti", "Ti", "Ti", "C", "C", "C", "C", "C", "C", "C", "C", "C", "C", "C", "Ti", "Ti", "Ti", "Ti", "Ti", "Ti", "Ti", "Ti", "Ti", "Ti", "Ti", "C", "C", "C", "C", "C", "C", "C", "C", "C", "C", "C"], "cartesian_positions_angstrom": [[5.887, 5.725, -18.834], [0.078, 3.649, -18.8], [3.707, 7.785, -18.798], [0.793, 6.767, -18.804], [2.972, 4.679, -18.795], [5.166, 2.617, -18.777], [1.522, 9.842, -18.778], [7.354, 0.556, -18.769], [2.267, 1.598, -18.767], [4.45, 10.882, -18.76], [6.634, 8.836, -18.765], [2.018, 8.133, -17.496], [6.39, 3.985, -17.487], [1.287, 5.024, -17.472], [4.195, 6.074, -17.463], [7.136, 7.141, -17.435], [5.672, 0.92, -17.407], [4.936, 9.177, -17.412], [2.771, 11.226, -17.407], [0.572, 1.951, -17.403], [7.857, 10.19, -17.392], [3.484, 2.967, -17.383], [7.546, 5.36, -16.493], [4.706, 4.407, -16.434], [2.453, 6.4, -16.436], [6.866, 2.304, -16.388], [1.071, 0.261, -16.388], [3.221, 9.476, -16.386], [5.43, 7.436, -16.381], [1.774, 3.339, -16.324], [0.339, 8.489, -16.311], [3.952, 1.256, -16.298], [6.141, 10.529, -16.278], [5.954, 5.667, -14.475], [6.553, 8.646, -14.447], [2.384, 7.865, -14.383], [2.049, 1.551, -14.28], [0.156, 4.314, -14.252], [3.401, 5.184, -14.201], [5.795, 1.544, -14.164], [4.052, 10.966, -14.173], [7.814, 11.153, -14.108], [2.073, 8.624, -12.064], [6.14, 8.742, -12.01], [5.846, 2.773, -12.001], [3.81, 4.172, -12.004], [1.97, 2.588, -11.938], [4.062, 10.022, -11.936], [7.993, 3.966, -11.908], [0.119, 10.119, -11.9], [6.02, 7.072, -10.184], [1.99, 7.106, -10.124], [5.996, 1.411, -9.97], [8.024, 5.664, -10.089], [3.975, 5.683, -10.074], [2.055, 1.35, -9.884], [4.047, 11.324, -9.893], [0.021, 11.4, -9.879], [6.019, 8.432, -8.068], [1.989, 8.475, -8.041], [6.018, 2.864, -8.003], [2.025, 2.886, -7.986], [0.005, 4.281, -8.041], [4.026, 4.297, -8.034], [8.0, 9.88, -7.989], [4.02, 9.847, -7.981], [0.0, 0.0, -6.015], [6.015, 7.088, -6.015], [0.0, 5.671, -6.015], [6.015, 1.418, -6.015], [4.01, 0.0, -6.015], [2.005, 7.088, -6.015], [4.01, 5.671, -6.015], [2.005, 1.418, -6.015], [2.005, 2.835, -4.01], [0.0, 9.924, -4.01], [2.005, 8.506, -4.01], [0.0, 4.253, -4.01], [6.015, 2.835, -4.01], [4.01, 9.924, -4.01], [6.015, 8.506, -4.01], [4.01, 4.253, -4.01], [4.01, 5.671, -2.005], [2.005, 1.418, -2.005], [4.01, 11.341, -2.005], [2.005, 7.088, -2.005], [8.019, 5.671, -2.005], [6.015, 1.418, -2.005], [8.019, 11.341, -2.005], [6.015, 7.088, -2.005], [6.015, 8.506, 0.0], [4.01, 4.253, 0.0], [6.015, 2.835, 0.0], [4.01, 9.924, 0.0], [2.005, 8.506, 0.0], [0.0, 4.253, 0.0], [2.005, 2.835, 0.0], [0.0, 9.924, 0.0], [0.0, 0.0, 2.005], [6.015, 7.088, 2.005], [0.0, 5.671, 2.005], [6.015, 1.418, 2.005], [4.01, 0.0, 2.005], [2.005, 7.088, 2.005], [4.01, 5.671, 2.005], [2.005, 1.418, 2.005], [2.005, 2.835, 4.01], [0.0, 9.924, 4.01], [2.005, 8.506, 4.01], [0.0, 4.253, 4.01], [6.015, 2.835, 4.01], [4.01, 9.924, 4.01], [6.015, 8.506, 4.01], [4.01, 4.253, 4.01], [4.01, 5.671, 6.015], [2.005, 1.418, 6.015], [4.01, 0.0, 6.015], [2.005, 7.088, 6.015], [0.0, 5.671, 6.015], [6.015, 1.418, 6.015], [0.0, 0.0, 6.015], [6.015, 7.088, 6.015], [8.01, 4.173, 7.971], [3.988, 4.174, 7.978], [0.026, 9.958, 8.043], [4.008, 10.0, 8.064], [6.009, 8.583, 7.974], [2.032, 8.542, 7.998], [6.002, 2.78, 8.045], [1.993, 2.758, 8.077], [7.991, 5.719, 9.817], [4.013, 5.645, 9.891], [5.974, 7.037, 9.857], [1.985, 7.03, 9.921], [0.0, 11.325, 10.1], [3.985, 11.381, 10.14], [6.041, 1.405, 10.132], [1.99, 1.455, 10.233], [0.097, 4.548, 11.897], [3.887, 9.662, 11.907], [4.252, 4.354, 11.933], [5.885, 8.294, 11.896], [7.833, 9.715, 11.967], [1.871, 8.317, 11.977], [6.284, 2.981, 11.994], [2.116, 3.179, 12.05], [4.269, 5.417, 14.121], [0.038, 5.44, 14.206], [2.204, 7.096, 14.172], [7.239, 10.429, 14.208], [3.552, 10.024, 14.252], [6.0, 7.475, 14.29], [6.715, 2.065, 14.296], [4.281, 1.23, 14.36], [1.486, 11.538, 14.39], [1.945, 3.381, 14.508], [3.893, 7.856, 16.267], [6.075, 5.774, 16.323], [0.211, 3.678, 16.331], [7.612, 0.605, 16.358], [2.465, 1.644, 16.357], [1.743, 9.909, 16.385], [3.135, 4.699, 16.398], [5.34, 2.635, 16.398], [6.802, 8.854, 16.402], [0.979, 6.81, 16.423], [4.678, 10.949, 16.441], [4.367, 6.13, 17.392], [6.538, 4.049, 17.415], [1.432, 5.08, 17.421], [5.113, 9.177, 17.423], [0.737, 1.978, 17.429], [2.212, 8.16, 17.437], [7.28, 7.134, 17.436], [0.024, 10.23, 17.453], [2.943, 11.25, 17.463], [3.642, 3.022, 17.461], [5.872, 0.963, 17.465], [5.593, 7.479, 18.765], [4.875, 4.409, 18.775], [2.7, 6.468, 18.78], [7.779, 5.424, 18.779], [7.065, 2.334, 18.788], [1.239, 0.265, 18.794], [1.947, 3.366, 18.79], [3.43, 9.538, 18.793], [0.511, 8.528, 18.793], [6.358, 10.587, 18.806], [4.147, 1.303, 18.814], [4.63, 10.919, 19.997], [1.714, 9.888, 19.995], [6.813, 8.856, 19.99], [5.353, 2.68, 19.99], [2.436, 1.646, 19.993], [7.544, 0.612, 19.995], [6.076, 5.767, 19.983], [3.162, 4.739, 19.985], [0.244, 3.71, 19.987], [3.894, 7.825, 19.989], [0.978, 6.797, 19.987], [3.65, 3.028, 21.255], [0.734, 1.991, 21.254], [5.838, 0.96, 21.26], [4.377, 6.113, 21.256], [1.462, 5.09, 21.252], [6.562, 4.053, 21.253], [5.113, 9.205, 21.255], [2.191, 8.172, 21.261], [7.295, 7.147, 21.252], [2.924, 11.266, 21.259], [0.008, 10.235, 21.264], [4.131, 1.303, 22.498], [1.216, 0.27, 22.5], [6.321, 10.578, 22.503], [4.859, 4.399, 22.501], [1.943, 3.368, 22.498], [7.047, 2.336, 22.498], [5.59, 7.487, 22.501], [2.673, 6.458, 22.504], [7.775, 5.429, 22.5], [3.404, 9.546, 22.502], [0.487, 8.516, 22.505], [3.152, 4.744, 23.749], [0.236, 3.714, 23.736], [5.338, 2.683, 23.74], [3.884, 7.834, 23.748], [0.966, 6.802, 23.753], [6.071, 5.776, 23.746], [4.612, 10.921, 23.74], [1.699, 9.894, 23.746], [6.799, 8.858, 23.748], [2.419, 1.647, 23.734], [7.526, 0.619, 23.74], [3.641, 3.032, 25.006], [0.721, 1.992, 25.0], [5.823, 0.958, 24.999], [4.37, 6.123, 25.023], [1.452, 5.093, 25.014], [6.551, 4.064, 25.007], [5.095, 9.198, 25.014], [2.18, 8.173, 25.021], [7.285, 7.151, 25.022], [2.908, 11.267, 25.004], [0.0, 10.232, 25.012]]}, "structure_relaxed_in_r2scan": {"lattice_angstrom": [[8.019, 0.0, 0.0], [0.0, 11.341, 0.0], [-1.794, -4.409, 44.927]], "species": ["Ti", "Ti", "Ti", "Ti", "Ti", "Ti", "Ti", "Ti", "Ti", "Ti", "Ti", "C", "C", "C", "C", "C", "C", "C", "C", "C", "C", "C", "Ti", "Ti", "Ti", "Ti", "Ti", "Ti", "Ti", "Ti", "Ti", "Ti", "Ti", "As", "As", "As", "As", "Ga", "Ga", "As", "Ga", "Ga", "Ga", "Ga", "Ga", "As", "Ga", "As", "As", "As", "As", "As", "As", "Ga", "Ga", "As", "Ga", "Ga", "Ga", "Ga", "Ga", "Ga", "As", "As", "As", "As", "Ga", "As", "Ga", "As", "Ga", "As", "Ga", "As", "Ga", "As", "Ga", "As", "Ga", "As", "Ga", "As", "Ga", "As", "Ga", "As", "Ga", "As", "Ga", "As", "Ga", "As", "Ga", "As", "Ga", "As", "Ga", "As", "Ga", "As", "Ga", "As", "Ga", "As", "Ga", "As", "Ga", "As", "Ga", "As", "Ga", "As", "Ga", "As", "Ga", "As", "Ga", "As", "Ga", "As", "Ga", "As", "As", "As", "As", "As", "Ga", "Ga", "Ga", "Ga", "Ga", "Ga", "As", "As", "Ga", "Ga", "As", "As", "As", "As", "As", "Ga", "As", "Ga", "Ga", "Ga", "Ga", "Ga", "As", "Ga", "Ga", "As", "As", "As", "As", "As", "Ti", "Ti", "Ti", "Ti", "Ti", "Ti", "Ti", "Ti", "Ti", "Ti", "Ti", "C", "C", "C", "C", "C", "C", "C", "C", "C", "C", "C", "Ti", "Ti", "Ti", "Ti", "Ti", "Ti", "Ti", "Ti", "Ti", "Ti", "Ti", "C", "C", "C", "C", "C", "C", "C", "C", "C", "C", "C", "Ti", "Ti", "Ti", "Ti", "Ti", "Ti", "Ti", "Ti", "Ti", "Ti", "Ti", "C", "C", "C", "C", "C", "C", "C", "C", "C", "C", "C", "Ti", "Ti", "Ti", "Ti", "Ti", "Ti", "Ti", "Ti", "Ti", "Ti", "Ti", "C", "C", "C", "C", "C", "C", "C", "C", "C", "C", "C"], "cartesian_positions_angstrom": [[5.903, 5.726, -18.838], [0.089, 3.654, -18.807], [3.72, 7.79, -18.798], [0.818, 6.766, -18.808], [2.99, 4.677, -18.8], [5.179, 2.616, -18.775], [1.536, 9.841, -18.793], [7.37, 0.562, -18.778], [2.279, 1.607, -18.769], [4.464, 10.881, -18.77], [6.651, 8.833, -18.781], [2.032, 8.138, -17.487], [6.395, 3.997, -17.47], [1.305, 5.034, -17.465], [4.21, 6.072, -17.444], [7.15, 7.138, -17.42], [5.697, 0.932, -17.381], [4.947, 9.178, -17.411], [2.786, 11.235, -17.404], [0.59, 1.942, -17.395], [7.858, 10.188, -17.407], [3.496, 2.971, -17.372], [7.569, 5.349, -16.481], [4.713, 4.408, -16.418], [2.462, 6.401, -16.426], [6.887, 2.306, -16.364], [1.074, 0.241, -16.395], [3.22, 9.487, -16.395], [5.451, 7.433, -16.391], [1.771, 3.347, -16.319], [0.366, 8.5, -16.325], [3.956, 1.254, -16.295], [6.16, 10.522, -16.302], [5.978, 5.637, -14.456], [6.48, 8.692, -14.451], [2.311, 7.892, -14.401], [2.038, 1.619, -14.316], [0.285, 4.398, -14.261], [3.273, 5.138, -14.236], [5.78, 1.57, -14.18], [4.082, 10.912, -14.184], [7.833, 11.134, -14.126], [2.072, 8.62, -12.07], [6.142, 8.744, -12.003], [5.837, 2.79, -12.024], [3.796, 4.185, -12.024], [1.97, 2.563, -11.952], [4.061, 10.023, -11.919], [7.994, 3.964, -11.925], [0.121, 10.129, -11.903], [6.016, 7.065, -10.177], [1.972, 7.108, -10.115], [5.98, 1.435, -9.969], [8.019, 5.643, -10.108], [3.959, 5.685, -10.089], [2.046, 1.36, -9.868], [4.038, 11.332, -9.884], [0.002, 11.418, -9.881], [6.014, 8.43, -8.075], [1.98, 8.479, -8.047], [6.014, 2.874, -8.002], [2.023, 2.898, -7.985], [0.002, 4.287, -8.038], [4.023, 4.308, -8.036], [7.99, 9.888, -7.99], [4.015, 9.848, -7.974], [0.0, 0.0, -6.015], [6.015, 7.088, -6.015], [0.0, 5.671, -6.015], [6.015, 1.418, -6.015], [4.01, 0.0, -6.015], [2.005, 7.088, -6.015], [4.01, 5.671, -6.015], [2.005, 1.418, -6.015], [2.005, 2.835, -4.01], [0.0, 9.924, -4.01], [2.005, 8.506, -4.01], [0.0, 4.253, -4.01], [6.015, 2.835, -4.01], [4.01, 9.924, -4.01], [6.015, 8.506, -4.01], [4.01, 4.253, -4.01], [4.01, 5.671, -2.005], [2.005, 1.418, -2.005], [4.01, 11.341, -2.005], [2.005, 7.088, -2.005], [8.019, 5.671, -2.005], [6.015, 1.418, -2.005], [8.019, 11.341, -2.005], [6.015, 7.088, -2.005], [6.015, 8.506, 0.0], [4.01, 4.253, 0.0], [6.015, 2.835, 0.0], [4.01, 9.924, 0.0], [2.005, 8.506, 0.0], [0.0, 4.253, 0.0], [2.005, 2.835, 0.0], [0.0, 9.924, 0.0], [0.0, 0.0, 2.005], [6.015, 7.088, 2.005], [0.0, 5.671, 2.005], [6.015, 1.418, 2.005], [4.01, 0.0, 2.005], [2.005, 7.088, 2.005], [4.01, 5.671, 2.005], [2.005, 1.418, 2.005], [2.005, 2.835, 4.01], [0.0, 9.924, 4.01], [2.005, 8.506, 4.01], [0.0, 4.253, 4.01], [6.015, 2.835, 4.01], [4.01, 9.924, 4.01], [6.015, 8.506, 4.01], [4.01, 4.253, 4.01], [4.01, 5.671, 6.015], [2.005, 1.418, 6.015], [4.01, 0.0, 6.015], [2.005, 7.088, 6.015], [0.0, 5.671, 6.015], [6.015, 1.418, 6.015], [0.0, 0.0, 6.015], [6.015, 7.088, 6.015], [8.017, 4.176, 7.966], [3.996, 4.174, 7.971], [0.035, 9.96, 8.039], [4.016, 10.005, 8.061], [6.016, 8.588, 7.98], [2.042, 8.546, 8.002], [6.01, 2.778, 8.055], [1.998, 2.759, 8.083], [8.004, 5.717, 9.822], [4.034, 5.642, 9.89], [5.991, 7.043, 9.854], [2.01, 7.025, 9.911], [0.012, 11.317, 10.107], [3.996, 11.385, 10.146], [6.055, 1.407, 10.134], [1.996, 1.461, 10.229], [0.094, 4.553, 11.912], [3.912, 9.676, 11.911], [4.261, 4.351, 11.933], [5.902, 8.28, 11.917], [7.867, 9.7, 11.958], [1.896, 8.318, 11.965], [6.284, 2.952, 12.043], [2.124, 3.183, 12.065], [4.218, 5.387, 14.143], [0.018, 5.403, 14.238], [2.216, 7.192, 14.193], [7.388, 10.296, 14.266], [3.68, 9.945, 14.29], [5.967, 7.481, 14.319], [6.792, 2.174, 14.369], [4.334, 1.231, 14.386], [1.573, 11.528, 14.388], [1.976, 3.393, 14.526], [3.886, 7.861, 16.291], [6.062, 5.77, 16.333], [0.215, 3.679, 16.349], [7.58, 0.615, 16.378], [2.457, 1.636, 16.397], [1.702, 9.885, 16.377], [3.139, 4.7, 16.431], [5.333, 2.652, 16.421], [6.795, 8.855, 16.422], [0.966, 6.826, 16.413], [4.645, 10.946, 16.467], [4.363, 6.131, 17.41], [6.529, 4.049, 17.427], [1.43, 5.09, 17.429], [5.097, 9.184, 17.443], [0.719, 1.977, 17.446], [2.185, 8.154, 17.446], [7.261, 7.13, 17.439], [0.011, 10.244, 17.468], [2.918, 11.24, 17.478], [3.626, 3.018, 17.481], [5.845, 0.968, 17.467], [5.573, 7.48, 18.792], [4.861, 4.406, 18.811], [2.679, 6.47, 18.798], [7.763, 5.421, 18.797], [7.056, 2.341, 18.812], [1.217, 0.266, 18.818], [1.933, 3.356, 18.814], [3.403, 9.542, 18.814], [0.496, 8.523, 18.818], [6.339, 10.584, 18.833], [4.136, 1.306, 18.84], [4.618, 10.921, 19.987], [1.699, 9.89, 19.983], [6.801, 8.861, 19.98], [5.339, 2.684, 19.983], [2.424, 1.648, 19.985], [7.529, 0.617, 19.984], [6.065, 5.768, 19.971], [3.149, 4.74, 19.976], [0.232, 3.71, 19.974], [3.882, 7.828, 19.976], [0.964, 6.802, 19.975], [3.641, 3.03, 21.254], [0.724, 1.993, 21.25], [5.832, 0.964, 21.257], [4.367, 6.118, 21.25], [1.453, 5.091, 21.243], [6.556, 4.058, 21.249], [5.102, 9.204, 21.249], [2.184, 8.174, 21.254], [7.288, 7.146, 21.244], [2.914, 11.271, 21.252], [0.001, 10.236, 21.26], [4.126, 1.307, 22.472], [1.211, 0.274, 22.474], [6.316, 10.585, 22.477], [4.854, 4.405, 22.475], [1.94, 3.373, 22.474], [7.043, 2.342, 22.472], [5.584, 7.491, 22.474], [2.669, 6.467, 22.476], [7.77, 5.433, 22.472], [3.4, 9.551, 22.479], [0.482, 8.524, 22.478], [3.15, 4.753, 23.701], [0.238, 3.721, 23.689], [5.34, 2.693, 23.694], [3.882, 7.838, 23.704], [0.966, 6.809, 23.706], [6.07, 5.782, 23.696], [4.611, 10.927, 23.692], [1.699, 9.898, 23.7], [6.8, 8.864, 23.702], [2.419, 1.655, 23.689], [7.529, 0.624, 23.693], [3.646, 3.036, 24.965], [0.724, 1.996, 24.956], [5.824, 0.968, 24.959], [4.371, 6.131, 24.981], [1.456, 5.102, 24.968], [6.554, 4.07, 24.963], [5.1, 9.211, 24.978], [2.185, 8.185, 24.984], [7.287, 7.159, 24.979], [2.912, 11.277, 24.963], [0.003, 10.243, 24.973]]}}, {"contact_face": "(111)", "contact_strains_percent": [7.0, -1.7], "area_angstrom2": 68.2, "formula": "C40As47Ga45Ti48", "electron_barrier_eV": 0.3, "hole_barrier_eV": 0.93, "interface_energy_J_per_m2": 0.38, "k_mesh": [6, 2, 1], "largest_force_eV_per_angstrom": 0.041, "relaxation_settled": true, "thickest_mixed_layer_angstrom": 0.0, "contact_atoms": 88, "contact_atoms_over_3.6_angstrom_from_the_semiconductors": 59, "structure_from_the_learned_potential": {"lattice_angstrom": [[0.0, 5.671, 0.0], [-12.029, 0.0, 0.0], [1.642, 0.172, 44.797]], "species": ["Ti", "Ti", "Ti", "Ti", "Ti", "Ti", "Ti", "Ti", "C", "C", "C", "C", "C", "C", "C", "C", "Ti", "Ti", "Ti", "Ti", "Ti", "Ti", "Ti", "Ti", "As", "As", "As", "As", "Ga", "Ga", "Ga", "Ga", "Ga", "Ga", "As", "As", "As", "As", "As", "As", "Ga", "Ga", "Ga", "Ga", "Ga", "Ga", "As", "As", "As", "Ga", "As", "Ga", "As", "Ga", "As", "Ga", "As", "Ga", "As", "Ga", "As", "Ga", "As", "Ga", "As", "Ga", "As", "Ga", "As", "Ga", "As", "Ga", "As", "Ga", "As", "Ga", "As", "Ga", "As", "Ga", "As", "Ga", "As", "Ga", "As", "Ga", "As", "Ga", "As", "Ga", "As", "As", "As", "As", "Ga", "Ga", "Ga", "Ga", "Ga", "As", "Ga", "As", "As", "As", "As", "Ga", "As", "Ga", "Ga", "Ga", "Ga", "As", "Ga", "As", "As", "As", "Ti", "Ti", "Ti", "Ti", "Ti", "Ti", "Ti", "Ti", "C", "C", "C", "C", "C", "C", "C", "C", "Ti", "Ti", "Ti", "Ti", "Ti", "Ti", "Ti", "Ti", "C", "C", "C", "C", "C", "C", "C", "C", "Ti", "Ti", "Ti", "Ti", "Ti", "Ti", "Ti", "Ti", "C", "C", "C", "C", "C", "C", "C", "C", "Ti", "Ti", "Ti", "Ti", "Ti", "Ti", "Ti", "Ti", "C", "C", "C", "C", "C", "C", "C", "C"], "cartesian_positions_angstrom": [[-7.774, 1.778, -18.758], [-4.769, 1.786, -18.737], [-6.269, 4.626, -18.742], [-9.286, 4.628, -18.729], [-10.784, 1.797, -18.714], [-3.258, 4.635, -18.698], [-1.758, 1.806, -18.692], [-0.258, 4.638, -18.677], [-7.772, 5.532, -17.432], [-6.26, 2.682, -17.416], [-4.773, 5.537, -17.385], [-9.287, 2.707, -17.386], [-3.26, 2.733, -17.332], [-10.78, 5.542, -17.336], [-0.257, 2.744, -17.305], [-1.764, 5.55, -17.297], [-7.768, 3.6, -16.408], [-4.784, 3.637, -16.352], [-9.237, 0.822, -16.356], [-6.295, 0.803, -16.354], [-3.301, 0.859, -16.319], [-10.761, 3.65, -16.289], [-0.236, 0.872, -16.281], [-1.763, 3.66, -16.262], [-7.692, 1.889, -14.349], [-5.087, 1.908, -14.311], [-10.555, 1.745, -14.295], [-1.877, 1.528, -14.213], [-8.252, 5.034, -14.248], [-3.85, 5.153, -14.169], [-0.069, 5.154, -14.117], [-5.925, 2.854, -12.043], [-10.088, 2.786, -12.03], [-1.979, 2.795, -12.034], [-8.038, 4.184, -11.994], [-3.938, 4.277, -11.936], [-0.012, 4.24, -11.916], [-6.01, 1.384, -10.081], [-10.03, 1.379, -10.04], [-1.993, 1.42, -10.013], [-8.026, 5.652, -10.04], [-3.98, 5.696, -9.961], [-0.012, 5.681, -9.945], [-6.022, 2.816, -8.042], [-10.008, 2.827, -8.025], [-2.005, 2.844, -8.005], [-8.012, 4.25, -8.029], [-4.017, 4.239, -8.007], [-12.021, 4.232, -7.995], [0.0, 0.0, -6.015], [-2.005, 1.418, -6.015], [-8.019, 0.0, -6.015], [-10.024, 1.418, -6.015], [-4.01, 0.0, -6.015], [-6.015, 1.418, -6.015], [-10.024, 2.835, -4.01], [0.0, 4.253, -4.01], [-6.015, 2.835, -4.01], [-8.019, 4.253, -4.01], [-2.005, 2.835, -4.01], [-4.01, 4.253, -4.01], [-8.019, 0.0, -2.005], [-10.024, 1.418, -2.005], [-4.01, 0.0, -2.005], [-6.015, 1.418, -2.005], [0.0, 0.0, -2.005], [-2.005, 1.418, -2.005], [-6.015, 2.835, 0.0], [-8.019, 4.253, 0.0], [-2.005, 2.835, 0.0], [-4.01, 4.253, 0.0], [-10.024, 2.835, 0.0], [-12.029, 4.253, 0.0], [-4.01, 0.0, 2.005], [-6.015, 1.418, 2.005], [0.0, 0.0, 2.005], [-2.005, 1.418, 2.005], [-8.019, 0.0, 2.005], [-10.024, 1.418, 2.005], [-2.005, 2.835, 4.01], [-4.01, 4.253, 4.01], [-10.024, 2.835, 4.01], [-12.029, 4.253, 4.01], [-6.015, 2.835, 4.01], [-8.019, 4.253, 4.01], [0.0, 0.0, 6.015], [-2.005, 1.418, 6.015], [-8.019, 0.0, 6.015], [-10.024, 1.418, 6.015], [-4.01, 0.0, 6.015], [-6.015, 1.418, 6.015], [-8.03, 4.227, 7.991], [-3.996, 4.24, 8.008], [-0.008, 4.267, 8.056], [-6.011, 2.856, 7.988], [-10.053, 2.827, 8.028], [-1.986, 2.816, 8.044], [-8.0, 5.693, 9.926], [-4.03, 5.71, 9.952], [-6.022, 1.428, 9.979], [-12.029, 5.643, 10.108], [-10.01, 1.367, 10.034], [-2.015, 1.394, 10.091], [-7.995, 4.316, 11.919], [-4.095, 4.329, 11.946], [-6.043, 2.869, 11.93], [-12.011, 4.054, 12.01], [-9.901, 2.773, 12.008], [-2.155, 2.827, 12.078], [-7.766, 5.243, 14.143], [-4.446, 5.254, 14.157], [-6.084, 1.842, 14.21], [-11.626, 4.669, 14.291], [-9.306, 1.844, 14.284], [-2.891, 1.817, 14.299], [-0.168, 1.609, 14.386], [-7.661, 2.963, 16.222], [-4.597, 2.974, 16.236], [-6.133, 5.802, 16.28], [-10.69, 2.929, 16.326], [-9.206, 5.804, 16.335], [-1.585, 2.9, 16.363], [-3.09, 5.823, 16.393], [-0.133, 5.789, 16.516], [-6.133, 3.896, 17.287], [-7.653, 1.083, 17.306], [-9.148, 3.891, 17.329], [-4.622, 1.089, 17.329], [-3.116, 3.898, 17.346], [-10.648, 1.072, 17.433], [-0.122, 3.859, 17.457], [-1.633, 1.088, 17.465], [-6.139, 1.996, 18.672], [-7.638, 4.809, 18.681], [-4.641, 4.808, 18.698], [-9.135, 1.99, 18.708], [-3.141, 1.996, 18.734], [-10.635, 4.79, 18.758], [-1.635, 4.789, 18.768], [-0.118, 2.003, 18.774], [-1.634, 2.931, 19.94], [-0.117, 5.753, 19.938], [-4.645, 2.942, 19.89], [-3.142, 5.763, 19.913], [-7.632, 2.94, 19.883], [-6.138, 5.771, 19.874], [-10.631, 2.931, 19.932], [-9.128, 5.764, 19.903], [-4.638, 1.029, 21.153], [-3.136, 3.871, 21.173], [-7.636, 1.03, 21.148], [-6.139, 3.87, 21.148], [-10.641, 1.026, 21.177], [-9.133, 3.868, 21.168], [-1.625, 1.026, 21.18], [-0.117, 3.876, 21.194], [-3.129, 1.97, 22.402], [-1.622, 4.806, 22.416], [-6.137, 1.974, 22.385], [-4.635, 4.809, 22.393], [-9.139, 1.97, 22.402], [-7.638, 4.81, 22.393], [-0.116, 1.967, 22.418], [-10.641, 4.806, 22.417], [-6.137, 5.746, 23.617], [-4.63, 2.916, 23.619], [-9.145, 5.752, 23.64], [-7.64, 2.915, 23.624], [-0.116, 5.754, 23.656], [-10.645, 2.916, 23.647], [-3.122, 5.749, 23.632], [-1.619, 2.915, 23.643], [-4.626, 1.012, 24.872], [-3.117, 3.845, 24.891], [-7.646, 1.013, 24.884], [-6.137, 3.844, 24.876], [-10.647, 1.015, 24.919], [-9.149, 3.845, 24.904], [-1.612, 1.014, 24.907], [-0.114, 3.845, 24.92]]}, "structure_relaxed_in_r2scan": {"lattice_angstrom": [[0.0, 5.671, 0.0], [-12.029, 0.0, 0.0], [1.898, 0.185, 44.689]], "species": ["Ti", "Ti", "Ti", "Ti", "Ti", "Ti", "Ti", "Ti", "C", "C", "C", "C", "C", "C", "C", "C", "Ti", "Ti", "Ti", "Ti", "Ti", "Ti", "Ti", "Ti", "As", "As", "As", "As", "Ga", "Ga", "Ga", "Ga", "Ga", "Ga", "As", "As", "As", "As", "As", "As", "Ga", "Ga", "Ga", "Ga", "Ga", "Ga", "As", "As", "As", "Ga", "As", "Ga", "As", "Ga", "As", "Ga", "As", "Ga", "As", "Ga", "As", "Ga", "As", "Ga", "As", "Ga", "As", "Ga", "As", "Ga", "As", "Ga", "As", "Ga", "As", "Ga", "As", "Ga", "As", "Ga", "As", "Ga", "As", "Ga", "As", "Ga", "As", "Ga", "As", "Ga", "As", "As", "As", "As", "Ga", "Ga", "Ga", "Ga", "Ga", "As", "Ga", "As", "As", "As", "As", "Ga", "As", "Ga", "Ga", "Ga", "Ga", "As", "Ga", "As", "As", "As", "Ti", "Ti", "Ti", "Ti", "Ti", "Ti", "Ti", "Ti", "C", "C", "C", "C", "C", "C", "C", "C", "Ti", "Ti", "Ti", "Ti", "Ti", "Ti", "Ti", "Ti", "C", "C", "C", "C", "C", "C", "C", "C", "Ti", "Ti", "Ti", "Ti", "Ti", "Ti", "Ti", "Ti", "C", "C", "C", "C", "C", "C", "C", "C", "Ti", "Ti", "Ti", "Ti", "Ti", "Ti", "Ti", "Ti", "C", "C", "C", "C", "C", "C", "C", "C"], "cartesian_positions_angstrom": [[-7.958, 1.753, -18.756], [-4.948, 1.766, -18.729], [-6.449, 4.627, -18.747], [-9.469, 4.629, -18.747], [-10.969, 1.768, -18.725], [-3.442, 4.63, -18.702], [-1.946, 1.778, -18.696], [-0.446, 4.631, -18.698], [-7.958, 5.52, -17.41], [-6.449, 2.663, -17.388], [-4.952, 5.537, -17.366], [-9.472, 2.667, -17.388], [-3.443, 2.72, -17.338], [-10.967, 5.541, -17.356], [-0.445, 2.735, -17.332], [-1.945, 5.539, -17.295], [-7.965, 3.596, -16.424], [-4.958, 3.642, -16.349], [-9.439, 0.797, -16.329], [-6.474, 0.794, -16.323], [-3.47, 0.851, -16.279], [-10.955, 3.651, -16.337], [-0.423, 0.865, -16.282], [-1.946, 3.635, -16.282], [-7.948, 1.866, -14.342], [-5.202, 1.958, -14.323], [-10.711, 1.929, -14.334], [-1.967, 1.689, -14.307], [-8.006, 4.971, -14.262], [-4.183, 5.097, -14.186], [0.044, 5.163, -14.147], [-5.914, 2.81, -12.012], [-10.093, 2.811, -12.032], [-1.997, 2.809, -12.079], [-8.007, 4.172, -11.982], [-3.969, 4.281, -11.926], [-0.022, 4.272, -11.918], [-6.006, 1.378, -10.031], [-10.023, 1.387, -10.037], [-1.999, 1.448, -10.02], [-8.017, 5.65, -10.04], [-3.976, 5.699, -9.958], [-0.02, 5.702, -9.956], [-6.02, 2.829, -8.032], [-10.011, 2.829, -8.032], [-2.001, 2.849, -8.008], [-8.016, 4.254, -8.022], [-4.009, 4.244, -8.0], [-12.021, 4.245, -8.0], [0.0, 0.0, -6.015], [-2.005, 1.418, -6.015], [-8.019, 0.0, -6.015], [-10.024, 1.418, -6.015], [-4.01, 0.0, -6.015], [-6.015, 1.418, -6.015], [-10.024, 2.835, -4.01], [0.0, 4.253, -4.01], [-6.015, 2.835, -4.01], [-8.019, 4.253, -4.01], [-2.005, 2.835, -4.01], [-4.01, 4.253, -4.01], [-8.019, 0.0, -2.005], [-10.024, 1.418, -2.005], [-4.01, 0.0, -2.005], [-6.015, 1.418, -2.005], [0.0, 0.0, -2.005], [-2.005, 1.418, -2.005], [-6.015, 2.835, 0.0], [-8.019, 4.253, 0.0], [-2.005, 2.835, 0.0], [-4.01, 4.253, 0.0], [-10.024, 2.835, 0.0], [-12.029, 4.253, 0.0], [-4.01, 0.0, 2.005], [-6.015, 1.418, 2.005], [0.0, 0.0, 2.005], [-2.005, 1.418, 2.005], [-8.019, 0.0, 2.005], [-10.024, 1.418, 2.005], [-2.005, 2.835, 4.01], [-4.01, 4.253, 4.01], [-10.024, 2.835, 4.01], [-12.029, 4.253, 4.01], [-6.015, 2.835, 4.01], [-8.019, 4.253, 4.01], [0.0, 0.0, 6.015], [-2.005, 1.418, 6.015], [-8.019, 0.0, 6.015], [-10.024, 1.418, 6.015], [-4.01, 0.0, 6.015], [-6.015, 1.418, 6.015], [-8.042, 4.239, 7.992], [-4.006, 4.24, 7.993], [-0.01, 4.277, 8.052], [-6.024, 2.863, 7.986], [-10.059, 2.83, 8.036], [-1.991, 2.829, 8.038], [-8.015, 5.706, 9.933], [-4.043, 5.706, 9.936], [-6.029, 1.431, 9.957], [-12.045, 5.665, 10.105], [-10.025, 1.398, 10.049], [-2.035, 1.403, 10.055], [-7.98, 4.329, 11.921], [-4.1, 4.328, 11.925], [-6.041, 2.849, 11.934], [-12.047, 4.075, 11.99], [-9.912, 2.818, 12.051], [-2.162, 2.821, 12.061], [-7.642, 5.183, 14.162], [-4.451, 5.19, 14.163], [-6.056, 1.943, 14.249], [-12.02, 4.574, 14.336], [-9.274, 1.914, 14.312], [-2.838, 1.91, 14.313], [-0.044, 1.689, 14.38], [-7.579, 2.996, 16.211], [-4.538, 2.998, 16.213], [-6.058, 5.842, 16.248], [-10.608, 2.964, 16.326], [-9.126, 5.834, 16.327], [-1.512, 2.964, 16.326], [-2.997, 5.839, 16.338], [-0.047, 5.83, 16.493], [-6.059, 3.945, 17.27], [-7.579, 1.115, 17.292], [-9.076, 3.942, 17.319], [-4.541, 1.117, 17.297], [-3.042, 3.944, 17.32], [-10.563, 1.122, 17.41], [-0.045, 3.905, 17.448], [-1.558, 1.128, 17.413], [-6.06, 2.034, 18.666], [-7.562, 4.854, 18.677], [-4.56, 4.854, 18.68], [-9.05, 2.037, 18.705], [-3.07, 2.037, 18.708], [-10.562, 4.824, 18.753], [-1.558, 4.823, 18.754], [-0.046, 2.048, 18.764], [-1.561, 2.965, 19.891], [-0.046, 5.792, 19.887], [-4.566, 2.973, 19.837], [-3.066, 5.799, 19.861], [-7.556, 2.972, 19.836], [-6.061, 5.806, 19.827], [-10.56, 2.964, 19.89], [-9.054, 5.799, 19.86], [-4.562, 1.058, 21.111], [-3.062, 3.893, 21.133], [-7.56, 1.058, 21.11], [-6.062, 3.895, 21.107], [-10.566, 1.058, 21.138], [-9.06, 3.892, 21.133], [-1.555, 1.058, 21.138], [-0.046, 3.89, 21.158], [-3.057, 1.993, 22.337], [-1.553, 4.828, 22.348], [-6.061, 1.995, 22.324], [-4.56, 4.832, 22.328], [-9.065, 1.993, 22.336], [-7.562, 4.832, 22.327], [-0.046, 1.993, 22.35], [-10.569, 4.828, 22.348], [-6.061, 5.762, 23.527], [-4.557, 2.93, 23.542], [-9.071, 5.763, 23.547], [-7.566, 2.93, 23.543], [-0.046, 5.761, 23.565], [-10.574, 2.929, 23.57], [-3.051, 5.763, 23.546], [-1.547, 2.929, 23.568], [-4.553, 1.019, 24.799], [-3.048, 3.858, 24.814], [-7.57, 1.02, 24.799], [-6.062, 3.858, 24.796], [-10.577, 1.024, 24.829], [-9.074, 3.86, 24.815], [-1.544, 1.023, 24.827], [-0.046, 3.86, 24.829]]}}], "notes_on_the_results": {"notes": ["the search could add or remove atoms at the chemical potentials given, as if from a reservoir, and the interface energy includes what that gained; had the two crystals been their only source, with pure elements left over, the same cells would give 1.54 J/m², or less if those elements reacted in turn", "the calculated gap is 0.2 to 0.4 eV narrower than the measured one"]}, "run_times": ["structure search with the learned potential PET-MAD, 8 runs (106 to 295 atoms): 550 to 1,046 s each on 16 vCPUs (AMD EPYC, Intel Xeon).", "r²SCAN relaxation in our DFT code (244 atoms): 402 s on 60 vCPUs (AMD EPYC).", "r²SCAN single point in our DFT code (244 atoms): 364 s on 60 vCPUs (AMD EPYC).", "r²SCAN relaxation in our DFT code (180 atoms): 942 s on 16 vCPUs (AMD EPYC).", "r²SCAN single point in our DFT code (180 atoms): 153 s on 60 vCPUs (Intel Xeon)."]}